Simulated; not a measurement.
{"title": "an adsorbed RuOCl taking Cl from the terrace, and leaving as RuOCl₂, on Ru(0001) with 6 Cl on the cell's terrace", "sort": "a metal adatom's uptake of a ligand, and its desorption", "process": "chemical etching, by neutral molecules or atoms in a vacuum, with no ions, light or solvent", "equation": "*RuOCl + *Cl → RuOCl₂(g)", "notation": "A star marks an atom or group that is bound to the metal, and (g) one molecule in the gas. The adatom is written with every ligand that touches it, whether or not that also touches the terrace.", "surface": "Ru(0001), with one Ru adatom as *RuOCl, and 6 further Cl on the terrace in each cell (6.0 per nm²). A learned potential relaxed 240 arrangements, and DFT 3 of the lowest that have just those ligands on the adatom, a further Cl near it and a whole terrace. The lowest that kept those ligands and the terrace in DFT is used, and another form may be lower.", "series": [{"series": "A metal's adatom takes a ligand from the terrace and desorbs (the element that it takes: Cl; the atoms of that element that it already has: 1; its other ligands, which are O atoms: 1; the atoms of that element on the cell's terrace: 6)", "what_changes": "the metal and its face", "here": "Ru on Ru(0001)"}, {"series": "A metal's adatom takes a ligand from the terrace and desorbs (the metal and its face: Ru on Ru(0001); the element that it takes: Cl; its other ligands, which are O atoms: 1; the atoms of that element on the cell's terrace: 6)", "what_changes": "the atoms of that element that it already has", "here": 1}, {"series": "A metal's adatom takes a ligand from the terrace and desorbs (the metal and its face: Ru on Ru(0001); the element that it takes: Cl; the atoms of that element that it already has: 1; the atoms of that element on the cell's terrace: 6)", "what_changes": "its other ligands, which are O atoms", "here": 1}, {"series": "A metal's adatom takes a ligand from the terrace and desorbs (the metal and its face: Ru on Ru(0001); the element that it takes: Cl; the atoms of that element that it already has: 1; its other ligands, which are O atoms: 1)", "what_changes": "the atoms of that element on the cell's terrace", "here": 6}], "method": {"slab": "The slab was cut from the bulk crystal, with 4 atomic layers. The lowest 2 are held at the bulk's places. For this record DFT relaxed all but the 32 held atoms of the slab's 73 (Ru₆₅OCl₇), in a periodic cell of 10.79 by 10.79 Å at 120° (1.01 nm²) that is 22.5 Å high.", "dft": "Plane-wave PAW DFT, with a cutoff of 540 eV (around which the plane waves fade out), a 3×3 mesh of k-points shifted from Γ by 0.5 and 0.5 of a step, Gaussian smearing of 0.2 eV and a dipole correction. Each gas is one molecule in a box, at the same cutoff. Structures were converged on r²SCAN+rVV10's own forces, to 0.03 eV/Å unless a doubt says otherwise, by our optimiser, in which a learned potential only chooses the next point. Each energy is then a single point with a search for lower electronic states, magnetic ones included. The values in rev-vdW-DF2 and RPBE are such single points on r²SCAN+rVV10's structures, and not those methods' own minima or saddles. RPBE has no dispersion term, so can put a state that dispersion binds, as it does a large adsorbed molecule, far too high.", "search": "Paths were searched with the potential PET-MAD (PET-MAD-S 1.6, learned from r²SCAN without spin), with D3(BJ) added. From 8 choices of reacting atoms it relaxed 413 poses with the bonds half made, tried to climb from 65 of them to saddles, and drove the bonds from 40 other starts, and found 71 paths, repeats included. The choices were of these sorts: with Cl pulled along the terrace; with Cl pulled off the terrace. 4 of the lowest paths were then tried in DFT. The record gives the lowest, preferring those without side reactions. Each saddle has a negative curvature in DFT, and was followed down on both sides. A lower path, or another reaction altogether, may exist. Beside those counts, a second search from 77 new starts, with another learned potential, offered DFT four further paths. The path that is given came from it. The path leaves out a move of over 1 Å on the terrace. So a learned potential tried 114 hops, turns and uptakes, in search of a whole route, with any minima that the terrace's symmetry or an exchange of like atoms relates taken as one. DFT sized 2 routes, by a few steps of relaxation at new minima, and across the proposed modes of new saddles.", "zero_point_terms": "They are harmonic, from the vibrations of 9 atoms at and around the reacting bonds, with all the others held.", "warnings": "The optimiser's points go through the program's interface for dynamics, which can warn of a trajectory's energy whenever the search jumps to an unrelated structure. A real change of electronic state at a given structure shows against its single point, and is then listed as a doubt."}, "known_errors": ["This sort of step hasn't been checked against measurements. In a related check of 14 measured bonds of H, O, Cl and I atoms to metals, r²SCAN+rVV10 overbound by a mean 12% (28% in the four with a halogen), where RPBE erred by 5%.", "In 25 such steps whose site and path were searched again, from other seeds and harder, the barrier moved by a mean 0.09 eV (16%). It fell by 0.1 to 0.2 eV in four, and rose by 0.1 to 0.5 eV in six. ", "Energies are electronic ones, extrapolated to no smearing, with no zero-point, thermal or entropy terms and no spin–orbit coupling. They hold for this slab and coverage, and the slab's size wasn't varied for this case.", "The adatom stands for one that a step edge, an ion or earlier etching has supplied, and the cost of making it isn't included. Real metals often etch through a thicker reacted layer, or as dimers and trimers, which weren't calculated."], "doubts": ["The leaving molecule has an open shell, for which semilocal DFT without spin–orbit coupling is less sure. That bears only on the energies to the gas."], "reacting_bonds": {"mechanism_searched": "The adatom binds one more Cl, which may also stay bound to the terrace. The path ends at the adsorbed RuOCl₂, if that has a minimum, and the desorption is then given only as an energy.", "bonds_to_form": ["Ru65–Cl69"], "bonds_free_to_break_or_stay": ["Ru53–Cl69", "Ru49–Cl69"]}, "outcome": "One saddle was found on the path. The step's largest rise is from the surface before the step to the products apart. The barrier's saddle is that of the approach across the terrace, with the new bond's atoms still 3.6 Å apart. The barrier counts from before a move of 1.0 Å to the path's start, whose own saddle wasn't located. At the path's end the new ligand is on 1 terrace atom.", "values": [{"quantity": "barrier", "definition": "The energy of the saddle less that of the surface before the step. The path itself starts 0.08 eV above the latter, and no saddle between those two was converged.", "eV": {"r²SCAN+rVV10": 0.32, "rev-vdW-DF2": 0.25, "RPBE": 0.22}, "agreement": "The slab's 2 methods with dispersion span 0.07 eV, or 22% of r²SCAN+rVV10's value.", "zero_point_term_to_add_eV": {"r²SCAN+rVV10": 0.0}}, {"quantity": "reverse barrier", "definition": "The energy of the saddle less that of the path's end.", "eV": {"r²SCAN+rVV10": 0.31, "rev-vdW-DF2": 0.3, "RPBE": 0.26}, "agreement": "The slab's 2 methods with dispersion span 0.01 eV, or 3% of r²SCAN+rVV10's value.", "zero_point_term_to_add_eV": {"r²SCAN+rVV10": -0.02}}, {"quantity": "largest rise", "definition": "Each method's own largest rise from one state to a later one, between the reactants and the products, among the states that it calculated. In r²SCAN+rVV10 it's from the surface before the step to the products apart.", "eV": {"r²SCAN+rVV10": 4.29, "rev-vdW-DF2": 4.02, "RPBE": 2.18}, "agreement": "The slab's 2 methods with dispersion span 0.27 eV, or 6% of r²SCAN+rVV10's value.", "zero_point_term_to_add_eV": {"r²SCAN+rVV10": -0.03}}, {"quantity": "reaction energy", "definition": "The energy of the products apart less that of the surface before the step. It's negative where the step releases energy. The surface after is the lowest of 3 relaxed forms.", "eV": {"r²SCAN+rVV10": 4.29, "rev-vdW-DF2": 3.97, "RPBE": 2.14}, "agreement": "The slab's 2 methods with dispersion agree on the sign, and span 0.32 eV, or 7% of r²SCAN+rVV10's value. RPBE, without dispersion, has the same sign as r²SCAN+rVV10.", "zero_point_term_to_add_eV": {"r²SCAN+rVV10": -0.03}}, {"quantity": "reaction energy before anything leaves", "definition": "The energy of the path's end less that of the surface before the step. The path's end may not be the adsorbed product's lowest form.", "eV": {"r²SCAN+rVV10": 0.0, "rev-vdW-DF2": -0.05, "RPBE": -0.04}, "agreement": "The slab's 2 methods with dispersion span 0.05 eV.", "zero_point_term_to_add_eV": {"r²SCAN+rVV10": 0.02}}, {"quantity": "desorption energy of what leaves", "definition": "The energy of the products apart less that of the path's end. It includes the surface's relaxation afterwards, and no barrier to it was searched for. The path's end may not be the adsorbed product's lowest form.", "eV": {"r²SCAN+rVV10": 4.29, "rev-vdW-DF2": 4.02, "RPBE": 2.18}, "agreement": "The slab's 2 methods with dispersion agree on the sign, and span 0.27 eV, or 6% of r²SCAN+rVV10's value. RPBE, without dispersion, has the same sign as r²SCAN+rVV10.", "zero_point_term_to_add_eV": {"r²SCAN+rVV10": -0.05}}], "rate_constants": {"about": "log₁₀ of rates in s⁻¹ over one saddle at one site, by harmonic transition-state theory. Each takes its method's energies, and r²SCAN+rVV10's quantum vibrations of the atoms that the zero-point terms cover, with those under 50 cm⁻¹ raised to that. The spread is that of the methods with dispersion. It isn't the whole error, since tunnelling, other paths, anharmonic motion and the other atoms' entropy are left out. None is given where a barrier is too low for the theory, or from a molecule that the method binds by under 3kT. They haven't been checked against measurements, and aren't rates of growth or etching.", "tables": [{"of": "From the surface before the step over the saddle. The products lie above this saddle, so the whole step can be far slower.", "rates": [{"celsius": 25, "log10_per_second": {"r²SCAN+rVV10": 6.7, "rev-vdW-DF2": 7.8, "RPBE": 8.3}, "spread_in_decades": 1.1}, {"celsius": 250, "log10_per_second": {"r²SCAN+rVV10": 9.0, "rev-vdW-DF2": 9.6, "RPBE": 9.9}, "spread_in_decades": 0.6}, {"celsius": 600, "log10_per_second": {"r²SCAN+rVV10": 10.2, "rev-vdW-DF2": 10.6, "RPBE": 10.8}, "spread_in_decades": 0.4}]}, {"of": "Backwards from the path's end over the saddle.", "rates": [{"celsius": 25, "log10_per_second": {"r²SCAN+rVV10": 7.8, "rev-vdW-DF2": 8.0, "RPBE": 8.7}, "spread_in_decades": 0.2}, {"celsius": 250, "log10_per_second": {"r²SCAN+rVV10": 10.1, "rev-vdW-DF2": 10.2, "RPBE": 10.6}, "spread_in_decades": 0.1}, {"celsius": 600, "log10_per_second": {"r²SCAN+rVV10": 11.3, "rev-vdW-DF2": 11.4, "RPBE": 11.6}, "spread_in_decades": 0.1}]}]}, "notes": ["In the surface after the step the other adsorbed Cl atoms are in the lowest arrangement that was relaxed for this record, so the energies to the gas include their rearranging.", "A separate search found no form of the adsorbed product that lies more than 0.05 eV below the path's end in r²SCAN+rVV10.", "In rev-vdW-DF2 the atoms' moments differ much from r²SCAN+rVV10's in the surface before the step and the leaving gas.", "In RPBE the atoms' moments differ much from r²SCAN+rVV10's in the leaving gas."], "states": {"about": "All of these are r²SCAN+rVV10's, unless a key names another method. An atom's number is its place in the cell, and a bonded neighbour is any atom within about 1.3 times the sum of the covalent radii, which at a saddle can be a mere contact. Energies count from the surface before the step, with any arriving gas far away. An imaginary wavenumber is from DFT's curvature along a direction that the optimiser's model gave, so its size is a lower limit. Atoms' moments are Hirshfeld's. Where a molecule has no bound empty level, its LUMO is a state of its box. A d band's centre is taken from 10 eV below the Fermi level to 5 eV above. The dipole is the whole cell's, and is positive where its positive end is on top.", "in_order": [{"state": "the surface before the step", "is": "a minimum", "energy_eV": 0.0, "lengths_Å": {"Ru65–Cl69": 4.32, "Ru53–Cl69": 2.77, "Ru49–Cl69": 2.42}, "bonded_neighbours_Å": {"Ru49": "Cl69 2.42, 9 Ru at 2.54 to 2.72", "Ru53": "9 Ru at 2.57 to 2.72, Cl71 2.58, Cl69 2.77", "Ru65": "O66 1.81, Cl67 2.21, Ru59 2.34, Ru55 2.56, Ru60 2.71", "Cl69": "Ru49 2.42, Ru54 2.44, Ru53 2.77"}, "bader_charges_e": {"Ru49": 0.17, "Ru53": 0.19, "Ru65": 0.79, "Cl69": -0.45}, "moments_muB": {"cell": 0.97, "Ru49": -0.01, "Ru53": -0.01, "Ru65": 0.89, "Cl69": 0.0}, "work_function_eV": 5.61, "d_band_centres_from_the_fermi_level_eV": {"Ru49": -1.84, "Ru53": -1.86, "Ru65": -1.87}, "dipole_e_Å": -0.29}, {"state": "the path's start", "is": "a minimum", "energy_eV": 0.08, "lengths_Å": {"Ru65–Cl69": 4.43, "Ru53–Cl69": 2.67, "Ru49–Cl69": 2.45}, "other_bonds_since_the_reactants": "Ru64–O66 formed"}, {"state": "the saddle", "is": "a saddle", "energy_eV": 0.32, "lengths_Å": {"Ru65–Cl69": 3.56, "Ru53–Cl69": 3.32, "Ru49–Cl69": 3.1}, "angles_deg": {"Ru53–Cl69–Ru65": 113, "Ru49–Cl69–Ru65": 125}, "imaginary_wavenumber_per_cm": 51, "bonded_neighbours_Å": {"Ru49": "Cl70 2.57, 9 Ru at 2.57 to 2.73", "Ru53": "Cl71 2.51, 9 Ru at 2.55 to 2.73", "Ru65": "O66 1.90, Cl67 2.23, Ru59 2.27, Ru60 2.60, Ru55 2.62", "Cl69": "Ru54 2.31"}, "bader_charges_e": {"Ru49": 0.17, "Ru53": 0.16, "Ru65": 0.71, "Cl69": -0.48}, "work_function_eV": 5.78, "dipole_e_Å": -0.38, "other_bonds_since_the_reactants": "Ru49–Cl70 and Ru64–O66 formed, and Ru63–Cl70 parted"}, {"state": "the path's end", "is": "a minimum", "energy_eV": 0.0, "lengths_Å": {"Ru65–Cl69": 2.49, "Ru53–Cl69": 3.94, "Ru49–Cl69": 3.91}, "bonded_neighbours_Å": {"Ru49": "Cl70 2.47, 9 Ru at 2.56 to 2.71", "Ru53": "Cl71 2.47, 9 Ru at 2.55 to 2.73", "Ru65": "O66 1.97, Ru59 2.24, Ru60 2.64, Ru55 2.70, Cl67 2.26, Cl69 2.49", "Cl69": "Ru54 2.38, Ru65 2.49"}, "bader_charges_e": {"Ru49": 0.15, "Ru53": 0.14, "Ru65": 0.76, "Cl69": -0.47}, "work_function_eV": 5.88, "dipole_e_Å": -0.43, "other_bonds_since_the_reactants": "Ru49–Cl70 and Ru64–O66 formed, and Ru63–Cl70 parted"}, {"state": "the surface after the step", "is": "a minimum", "bonded_neighbours_Å": {"Ru49": "Cl70 2.48, 9 Ru at 2.57 to 2.74", "Ru53": "Cl71 2.46, 9 Ru at 2.55 to 2.74"}, "bader_charges_e": {"Ru49": 0.1, "Ru53": 0.12}, "work_function_eV": 5.04, "dipole_e_Å": 0.03}, {"state": "the leaving gas", "is": "a molecule of RuOCl₂", "lengths_Å": {"Ru65–Cl69": 2.18}, "bonded_neighbours_Å": {"Ru65": "O66 1.66, Cl69 2.18, Cl67 2.18", "Cl69": "Ru65 2.18"}, "bader_charges_e": {"Ru65": 1.38, "Cl69": -0.39}, "moments_muB": {"molecule": 2.0, "Ru65": 1.44, "O66": 0.28, "Cl67": 0.14, "Cl69": 0.14}, "homo_lumo_gap_eV": {"r²SCAN+rVV10": 1.11}}]}, "structures": {"about": "Positions in Å of the reacting groups and the atoms that hold them, with the vacuum along +z. The minima and saddles are r²SCAN+rVV10's. The slab is periodic in its plane, so two bonded atoms may be printed a cell apart.", "the path's start": "Ru49 1.37 0.79 12.28; Ru53 4.03 0.78 12.30; Ru54 2.69 3.07 12.31; Ru55 1.27 5.44 12.45; Ru59 4.11 5.37 12.31; Ru60 2.69 7.84 12.34; Ru64 5.39 7.79 12.46; Ru65 3.09 6.06 14.21; O66 3.84 7.80 13.94; Cl67 3.00 4.77 16.01; Cl69 2.49 1.67 14.28", "the saddle": "Ru49 1.38 0.75 12.31; Ru53 4.06 0.77 12.27; Ru54 2.68 3.07 12.31; Ru55 1.26 5.44 12.43; Ru59 4.11 5.37 12.31; Ru60 2.68 7.84 12.34; Ru64 5.36 7.78 12.44; Ru65 3.08 6.08 14.21; O66 3.84 7.80 13.93; Cl67 3.51 5.48 16.31; Cl69 2.48 2.58 14.56", "the path's end": "Ru49 1.36 0.76 12.30; Ru53 4.07 0.78 12.27; Ru54 2.68 3.11 12.33; Ru55 1.25 5.44 12.41; Ru59 4.13 5.38 12.29; Ru60 2.68 7.81 12.37; Ru64 5.37 7.80 12.45; Ru65 3.17 5.99 14.22; O66 3.85 7.81 13.92; Cl67 4.09 5.99 16.29; Cl69 2.67 3.58 14.65"}, "run_times": ["search for an adatom's site with the learned potential PET-MAD and D3(BJ), 2 runs (73 atoms): 591 to 773 s each on 16 vCPUs (AMD EPYC).", "r²SCAN+rVV10 relaxation, with the learned potential PET-MAD choosing the steps, 11 runs (69 to 73 atoms): 148 to 1,456 s each on 16 vCPUs (AMD EPYC, AMD EPYC 9755, Intel Xeon).", "r²SCAN+rVV10 single point, with a search for lower electronic states, 13 runs (69 to 73 atoms): 401 to 2,021 s each on 16 vCPUs (AMD EPYC, AMD EPYC 9755, Intel Xeon).", "r²SCAN+rVV10 relaxations of a molecule in the DFT code, from several shapes and spins (4 atoms): 1,267 s on 8 vCPUs (AMD EPYC).", "starts for a second search with the learned potential PET-MAD and D3(BJ), 2 runs (73 atoms): 190 to 319 s each on 8 vCPUs (AMD EPYC).", "searches for saddles and their ends with a learned potential, and not DFT, 7 runs (73 atoms): 14 to 67 s each on one shared H100.", "single points on a second search's paths with the learned potential PET-MAD and D3(BJ), 2 runs (73 atoms): 69 to 81 s each on 4 vCPUs (AMD EPYC, Intel Xeon).", "search for the step's paths with the learned potential PET-MAD and D3(BJ), 2 runs (73 atoms): 1,005 to 1,231 s each on 16 vCPUs (AMD EPYC, Intel Xeon).", "r²SCAN+rVV10 search for saddles and their ends in the DFT code, with the learned potential PET-MAD choosing the steps (73 atoms): 17,037 s on 16 vCPUs (Intel Xeon).", "relaxations with the learned potential PET-MAD and D3(BJ) (69 atoms): 463 s on 8 vCPUs (AMD EPYC).", "r²SCAN+rVV10 relaxation of a molecule in the DFT code, with the learned potential PET-MAD choosing the steps, 3 runs (4 atoms): 169 to 607 s each on 8 vCPUs (AMD EPYC).", "r²SCAN+rVV10 single point of a molecule in the DFT code, with a search for lower electronic states, 2 runs (4 atoms): 93 to 121 s each on 8 vCPUs (AMD EPYC).", "rev-vdW-DF2 single point of a molecule in the DFT code, with a search for lower electronic states (4 atoms): 144 s on 8 vCPUs (AMD EPYC).", "RPBE single point of a molecule in the DFT code, with a search for lower electronic states (4 atoms): 77 s on 8 vCPUs (AMD EPYC).", "rev-vdW-DF2 single point, with a search for lower electronic states, 2 runs (73 atoms): 309 to 529 s each on 16 vCPUs (AMD EPYC).", "RPBE single point, with a search for lower electronic states, 2 runs (73 atoms): 271 to 457 s each on 16 vCPUs (AMD EPYC).", "rev-vdW-DF2 single points on 3 structures in the DFT code, with a search for lower electronic states (73 atoms): 991 s on 16 vCPUs (AMD EPYC).", "RPBE single points on 3 structures in the DFT code, with a search for lower electronic states (73 atoms): 691 s on 16 vCPUs (AMD EPYC).", "r²SCAN+rVV10 force constants by finite differences in the DFT code, 4 runs (69 to 73 atoms): 1,864 to 6,960 s each on 16 vCPUs (AMD EPYC, Intel Xeon).", "r²SCAN+rVV10 force constants by finite differences in the DFT code (4 atoms): 368 s on 8 vCPUs (AMD EPYC).", "relaxations with a learned potential, and not DFT (73 atoms): 1 s on one shared H100.", "r²SCAN+rVV10 rough relaxation of a proposed saddle across its mode in the DFT code, with the learned potential PET-MAD choosing the steps, 2 runs (73 atoms): 485 to 638 s each on 16 vCPUs (AMD EPYC).", "r²SCAN+rVV10 rough relaxation of a proposed minimum in the DFT code, with the learned potential PET-MAD choosing the steps (73 atoms): 1,228 s on 16 vCPUs (AMD EPYC 9755)."]}